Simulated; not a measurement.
{"step": "Si• + HCl → Si–Cl + H", "site": "a dangling bond on Si, backed by two O and one Ge", "place": "1.1 Å into the amorphous SiO₂ from interface 2, Ge(001) under SiO₂", "stack": "SiO₂ on Ge(001)", "series": ["a molecule that passivates one dangling bond and frees an H atom (at H101, a dangling bond on Si, backed by two O and one Ge) in a stack of SiO₂ on Ge(001), by the molecule", "the step X• + HCl → X–Cl + H (X is the site's own atom), at the dangling bonds in a stack of SiO₂ on Ge(001)"], "model": "The clean cell has 201 atoms and is 11.4 × 11.4 Å in the plane. It repeats 17 Å of Ge and 12 Å of amorphous SiO₂, with no vacuum. In the plane the Ge has r²SCAN's lattice constant (a = 5.677 Å). The film is one small, fully bonded network of about 2.2 g/cm³, which stands in for the glass. The channel's atoms with one, two and three bonds to O number 2, 5 and 0 at interface 1, and 2, 6 and 0 at interface 2. The cell is one of 48 networks that were annealed by switching bonds under a model of springs, with four H atoms on chosen sorts of site. The learned potential PET-MAD relaxed the lowest, and r²SCAN chose among eight for a low energy, a clean gap, a small field in the channel and a usual density. The cell was aged until 47 anneals and pushes with PET-MAD proposed nothing that r²SCAN put 0.01 eV lower. r²SCAN then relaxed its atoms and its period. A real interface has many local structures, and this is only one.", "method": "Plane-wave PAW DFT in our DFT code, with waves that fade out about a cutoff of 510 eV and end at 561, the one k-point (¼, ¼, ¼) and 0.01 eV of Gaussian smearing. A model of springs sketched routes for this step, with its possible partners and the sides from which they meet. A learned potential followed those, and proposed 4 routes. The meta-GGA r²SCAN took a single point at each one's top, and relaxed the ends of each, with all atoms free in a fixed lattice. It ran a climbing-image nudged elastic band of five inner images on 3 of them, and the one with about the lowest top is given, with a preference for the named bonds and for low ends. The screened hybrid HSE06 then relaxed that route's ends and band again. The values in the double range-separated hybrid HISS and the long-range corrected hybrid LC-ωPBE are single points on HSE06's structures. The values in r²SCAN+rVV10 and the GGA RPBE are single points on r²SCAN's structures. The periodic images of each stage's fitted dipole are removed by this study's own model of layered dielectrics. Every functional's start, top and end were solved with a search for lower electronic states. This is one step at one site of one model, and another mechanism can be lower. The energies have no vibrations, tunnelling or temperature.", "known_errors": "Against 10 measured activation energies of H₂'s reaction with dangling bonds and of the H's loss, with zero-point terms, HSE06 was 0.35 eV off on average (16% of their size). That missed our marks, but beat predicting no change between like cases. The others' mean misses were: HISS 0.36 eV (17%), r²SCAN 0.39 eV (18%). At the Si and Ge of a channel, its barriers counted from H₂ in the gas were on average 0.33 eV too low (21%), and its energies to free an H atom 0.48 eV too high (18%). Some of the measured barriers count from H₂ dissolved in the oxide, which could move that first error by 0.1 eV (6%) either way. Those are all in Si, SiGe, SiC or SiO₂, and no other material's, passivant's or step's energy was checked. In 162 cases drawn at random, a wider search from another seed found a top over 0.1 eV lower in r²SCAN for 11, by up to 1.05 eV (65% of its barrier). In 124 cases, VASP's r²SCAN barrier on the same structures differed by 0.01 eV on average (0.9%). A site alone was relaxed once from the clean stack's structure, with no search for lower forms. ", "notes": ["In r²SCAN another route's end, with the products placed otherwise, lies 0.32 eV under this one's, so the barrier from there is that much higher."], "conventions": "The reaction energy is the end's less the start's. Each is this route's own local minimum, with the reactants or the products side by side, and their lowest form can lie well under it. Atoms keep their numbers in the clean stack, but for added ones and the site's own H, which follow those, and z runs across the layers. Each near atom is given in one periodic image, so a bond may cross the cell's edge. An IAO charge is an atom's charge in our DFT code's intrinsic atomic orbitals.", "bonds_in_HSE06": {"broken": ["Cl202–H203"], "formed": ["Si100–Cl202"]}, "barrier_eV": {"HSE06": 0.27, "HISS": 0.26, "LC-ωPBE": 0.19, "r²SCAN": 0.28, "r²SCAN+rVV10": 0.28, "RPBE": 0.32}, "reverse_barrier_eV": {"HSE06": 0.19, "HISS": 0.25, "LC-ωPBE": 0.28, "r²SCAN": 0.2, "r²SCAN+rVV10": 0.2, "RPBE": 0.1}, "reaction_energy_eV": {"HSE06": 0.08, "HISS": 0.01, "LC-ωPBE": -0.09, "r²SCAN": 0.07, "r²SCAN+rVV10": 0.08, "RPBE": 0.22}, "eV over the neutral dangling bond alone and HCl in the gas": {"start": {"HSE06": 0.69, "HISS": 0.63, "LC-ωPBE": 0.65, "r²SCAN": 0.37, "r²SCAN+rVV10": 0.08, "RPBE": 1.22}, "top": {"HSE06": 0.96, "HISS": 0.89, "LC-ωPBE": 0.84, "r²SCAN": 0.64, "r²SCAN+rVV10": 0.36, "RPBE": 1.54}, "end": {"HSE06": 0.77, "HISS": 0.64, "LC-ωPBE": 0.56, "r²SCAN": 0.44, "r²SCAN+rVV10": 0.16, "RPBE": 1.43}}, "eV over the neutral passivated site alone and a free H atom": {"start": {"HSE06": 0.41, "HISS": 0.55, "LC-ωPBE": 0.64, "r²SCAN": 0.21, "r²SCAN+rVV10": 0.14, "RPBE": 0.3}, "top": {"HSE06": 0.68, "HISS": 0.81, "LC-ωPBE": 0.83, "r²SCAN": 0.49, "r²SCAN+rVV10": 0.42, "RPBE": 0.62}, "end": {"HSE06": 0.49, "HISS": 0.56, "LC-ωPBE": 0.55, "r²SCAN": 0.28, "r²SCAN+rVV10": 0.21, "RPBE": 0.52}}, "reaction_energy_between_the_separated_parts_eV": {"HSE06": 0.28, "HISS": 0.08, "LC-ωPBE": 0.01, "r²SCAN": 0.16, "r²SCAN+rVV10": -0.06, "RPBE": 0.92}, "agreement_of_the_functionals": {"spread_of_the_barrier": "0.13 eV, or 48% of HSE06's barrier", "all_give_the_reaction_energy_one_sign": false}, "paths": {"HSE06": {"distance_along_it_angstrom": [0.0, 0.58, 1.16, 1.81, 2.26, 2.63, 3.03], "uncorrected_energy_eV": [0.0, 0.03, 0.14, 0.27, 0.17, 0.09, 0.08], "lengths_angstrom": {"Si100–Cl202": [3.04, 3.0, 2.87, 2.48, 2.18, 2.09, 2.07], "Cl202–H203": [1.42, 1.49, 1.62, 1.83, 1.98, 2.17, 2.29]}}, "r²SCAN": {"distance_along_it_angstrom": [0.0, 0.59, 1.16, 1.8, 2.24, 2.6, 3.02], "uncorrected_energy_eV": [0.0, 0.03, 0.14, 0.28, 0.18, 0.09, 0.07], "lengths_angstrom": {"Si100–Cl202": [3.04, 3.02, 2.92, 2.53, 2.23, 2.12, 2.08], "Cl202–H203": [1.46, 1.51, 1.64, 1.86, 1.99, 2.16, 2.26]}}}, "hydrogen's_vibrations_in_r²SCAN": {"moving_atoms_with_all_others_held": ["H203"], "harmonic_modes_per_cm": {"start": [595, 747, 1065], "top": [591, 772, 1566], "end": [524, 589, 840]}, "note": "The top's unstable mode needs atoms that are held here, so it isn't among these, and the top's zero-point term keeps a mode too many.", "zero_point_energy_to_add_eV": {"barrier": {"H": 0.032, "D": 0.023}, "reverse_barrier": {"H": 0.061, "D": 0.043}, "reaction_energy": {"H": -0.028, "D": -0.02}}}, "rates": {"about": "Estimates as (kT/h) exp(−barrier/kT), with any zero-point term above, and with no entropy or tunnelling. They are for atoms that already lie as at that end, so the supply of a reactant isn't in them. A barrier under 0.15 eV has none, nor has a path with no top between its ends, or an end that is held or that lies over a dip. The isotope ratio is from the harmonic partition functions of the modes above. An error of 0.1 eV is a factor of 18 at 125 °C, and of 6 at 400 °C.", "forward at 125 °C": {"log10_per_second": {"HSE06": 9.1, "HISS": 9.2, "LC-ωPBE": 10.1, "r²SCAN": 9.0, "r²SCAN+rVV10": 9.0, "RPBE": 8.5}, "spread_in_decades": 1.6, "rate_over_that_with_D_for_every_moving_H": 0.8}, "forward at 400 °C": {"log10_per_second": {"HSE06": 10.9, "HISS": 11.0, "LC-ωPBE": 11.5, "r²SCAN": 10.8, "r²SCAN+rVV10": 10.8, "RPBE": 10.5}, "spread_in_decades": 1.0, "rate_over_that_with_D_for_every_moving_H": 0.9}, "reverse at 125 °C": {"log10_per_second": {"HSE06": 9.7, "HISS": 9.0, "LC-ωPBE": 8.6, "r²SCAN": 9.6, "r²SCAN+rVV10": 9.6, "RPBE": 10.9}, "spread_in_decades": 2.3, "rate_over_that_with_D_for_every_moving_H": 0.7}, "reverse at 400 °C": {"log10_per_second": {"HSE06": 11.3, "HISS": 10.8, "LC-ωPBE": 10.6, "r²SCAN": 11.2, "r²SCAN+rVV10": 11.2, "RPBE": 11.9}, "spread_in_decades": 1.3, "rate_over_that_with_D_for_every_moving_H": 0.8}}, "electrons_in_HSE06": {"gap of Ge, eV": 0.67, "start": {"iao_charges": {"Cl202": -0.23, "H203": 0.08, "Si100": 1.13}, "hirshfeld_spins": {"Si100": 0.31, "Cl202": 0.24, "H203": 0.1, "Ge8": 0.08}, "localised orbitals over the valence edge of Ge": [{"eV": -0.51, "spin": "up", "filling": 1.0, "largest_shares": {"H203": 0.17, "Si100": 0.16, "Cl202": 0.15, "Ge8": 0.1}}]}, "top": {"iao_charges": {"Cl202": -0.21, "H203": -0.01, "Si100": 1.22}, "hirshfeld_spins": {"Cl202": 0.46, "H203": 0.21, "Si100": 0.15}, "localised orbitals over the valence edge of Ge": [{"eV": -1.98, "spin": "up", "filling": 1.0, "largest_shares": {"Cl202": 0.23, "H203": 0.17, "O150": 0.04, "Si100": 0.04}}, {"eV": 0.73, "spin": "down", "filling": 0.0, "largest_shares": {"Cl202": 0.42, "H203": 0.31, "Si100": 0.07}}]}, "end": {"iao_charges": {"Cl202": -0.24, "H203": 0.02, "Si100": 1.25}, "hirshfeld_spins": {"H203": 0.49, "Cl202": 0.14, "Si100": 0.1}, "localised orbitals over the valence edge of Ge": [{"eV": 1.58, "spin": "down", "filling": 0.0, "largest_shares": {"H203": 0.24, "Cl202": 0.06}}]}}, "ends_in_HSE06": {"start": [{"atom": "Cl202", "bonds_angstrom": {"H203": 1.424}}, {"atom": "H203", "bonds_angstrom": {"Cl202": 1.424, "Si100": 1.821}, "bond_angles_degrees": [138.6]}, {"atom": "Si100", "bonds_angstrom": {"O150": 1.588, "O140": 1.614, "H203": 1.821, "Ge8": 2.397}, "bond_angles_degrees": [94.3, 94.6, 103.8, 113.8, 117.8, 127.8]}], "end": [{"atom": "Cl202", "bonds_angstrom": {"Si100": 2.065}}, {"atom": "H203", "bonds_angstrom": {}}, {"atom": "Si100", "bonds_angstrom": {"O150": 1.6, "O140": 1.618, "Cl202": 2.065, "Ge8": 2.347}, "bond_angles_degrees": [90.5, 95.6, 114.6, 116.0, 116.3, 120.2]}]}, "near_atoms_in_HSE06_angstrom": {"start": {"H203": [0.96, 0.54, 0.06], "Si100": [-0.43, 1.41, 0.85], "Cl202": [2.01, -0.35, 0.43], "O140": [-1.5, 2.14, -0.12], "O150": [-1.07, 0.31, 1.8], "O183": [-0.71, -2.4, 0.16], "O192": [-1.35, 0.47, -2.13], "Si113": [-1.82, 1.95, -1.7], "O133": [1.75, -0.77, -2.45], "Si116": [-2.34, -2.36, 0.02], "Si125": [-1.82, -1.0, -2.58], "O168": [-0.57, -1.99, -2.64], "O135": [-2.76, -1.61, -1.38], "O165": [-2.93, -1.61, 1.34], "Ge7": [-2.04, -0.86, 2.68], "Ge8": [0.92, 2.4, 2.56], "O143": [1.35, -3.17, -1.39], "O155": [2.76, -2.32, 2.39], "O188": [3.11, 1.48, -2.48], "O145": [1.92, 3.65, 1.78], "O185": [3.34, 3.22, -0.55], "Ge3": [3.68, -0.95, 3.04], "O132": [4.04, 2.18, 1.72], "O187": [4.75, -0.4, 1.73], "O190": [4.81, 1.01, -0.51], "Si124": [5.03, 1.03, 1.08]}, "top, those over 0.1 Å from the start": {"H203": [0.0, 0.0, 0.0], "Si100": [-0.39, 1.23, 0.94], "Cl202": [1.79, 0.25, 0.31], "O140": [-1.3, 2.06, -0.12], "O150": [-1.18, 0.48, 2.11], "O192": [-1.28, 0.48, -2.21], "Si113": [-1.72, 1.94, -1.69], "O133": [1.87, -0.81, -2.43], "Ge7": [-2.11, -0.88, 2.75], "O155": [2.51, -2.13, 2.29], "Ge3": [3.58, -0.93, 3.01], "O187": [4.61, -0.4, 1.68]}, "end, those over 0.1 Å from the start": {"H203": [-0.79, -0.31, -0.11], "Si100": [-0.3, 1.25, 0.93], "Cl202": [1.38, 0.4, 0.07], "O140": [-1.28, 2.0, -0.11], "O150": [-1.01, 0.38, 2.07], "O192": [-1.33, 0.5, -2.28], "O133": [1.97, -0.88, -2.41], "O168": [-0.45, -1.93, -2.63], "O165": [-2.88, -1.54, 1.28], "O155": [2.41, -2.05, 2.27], "Ge3": [3.53, -0.91, 3.01], "O187": [4.55, -0.39, 1.66]}}, "other_routes_in_r²SCAN": ["Its top lies 0.06 eV under the given one's, and in it Ge8–Si100 also breaks.", "Its end relaxed to quite another structure.", "Its top lies 0.11 eV over the given one's."], "run_times": ["r²SCAN relaxation in our DFT code (201 atoms): 65 s on 16 vCPUs (AMD EPYC).", "r²SCAN single point with a search for lower states in our DFT code, 6 runs (200 to 202 atoms): 143 to 608 s each on 16 vCPUs (AMD EPYC, Intel Xeon).", "sketches of the reaction's routes from a model of springs: 3 s on 2 vCPUs (AMD EPYC).", "searches for saddles and their ends with a learned potential, and not DFT (202 atoms): 107 s on one shared H100.", "r²SCAN single point in our DFT code, 4 runs (202 atoms): 118 to 277 s each on 16 vCPUs (AMD EPYC, Intel Xeon).", "r²SCAN relaxation of a reaction's end in our DFT code, 11 runs (200 to 202 atoms): 138 to 2,788 s each on 16 vCPUs (AMD EPYC, Intel Xeon).", "r²SCAN elastic band in our DFT code, 3 runs (202 atoms): 1,027 to 1,683 s each on 32 vCPUs (AMD EPYC).", "HSE06 relaxation in our DFT code (201 atoms): 404 s on 16 vCPUs (AMD EPYC).", "HSE06 single point with a search for lower states in our DFT code (201 atoms): 45 s on one H200.", "HSE06 relaxation of a reaction's end in our DFT code, 2 runs (202 atoms): 624 to 686 s each on 32 vCPUs (AMD EPYC).", "HSE06 elastic band in our DFT code (202 atoms): 184 s on one H100.", "HSE06 single point with a search for lower states in our DFT code, 4 runs (201 to 202 atoms): 669 to 1,682 s each on 32 vCPUs (AMD EPYC, Intel Xeon).", "HSE06 relaxation of a reaction's end in our DFT code (200 atoms): 22 s on one H100.", "HSE06 single point with a search for lower states in our DFT code (200 atoms): 78 s on one H100.", "HSE06 relaxation of a reaction's end in our DFT code (201 atoms): 522 s on 16 vCPUs (Intel Xeon).", "HISS single point with a search for lower states in our DFT code, 4 runs (201 to 202 atoms): 820 to 1,632 s each on 32 vCPUs (AMD EPYC, Intel Xeon).", "HISS single point with a search for lower states in our DFT code (201 atoms): 64 s on one H200.", "HISS single point with a search for lower states in our DFT code (200 atoms): 54 s on one H100.", "RPBE single point with a search for lower states in our DFT code, 6 runs (200 to 202 atoms): 193 to 804 s each on 16 vCPUs (AMD EPYC, Intel Xeon).", "r²SCAN+rVV10 single point with a search for lower states in our DFT code, 6 runs (200 to 202 atoms): 145 to 495 s each on 16 vCPUs (AMD EPYC, AMD EPYC 9755, Intel Xeon).", "LC-ωPBE single point with a search for lower states in our DFT code, 4 runs (201 to 202 atoms): 1,902 to 2,424 s each on 32 vCPUs (AMD EPYC, Intel Xeon).", "LC-ωPBE single point with a search for lower states in our DFT code, 2 runs (200 to 201 atoms): 75 to 83 s each on one H100.", "r²SCAN displacements of hydrogen in our DFT code, 3 runs (202 atoms): 523 to 917 s each on 16 vCPUs (AMD EPYC, Intel Xeon)."]}